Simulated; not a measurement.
{"formula": "TiZnBi", "space_group": "I4/mmm", "property": "relaxed structure and formation energy", "method": {"name": "r²SCAN", "program": "dft", "known_error": "On compounds other than oxides and halides in our tests, it missed measured formation enthalpies by 0.06 eV per atom and volumes by 1.6% on average. Its competing phases and elements may have used any of our builds. Put on one zero, their energies agreed within 0.13 meV per atom in nine of ten, but about one magnetic run in fifty ended in another state."}, "notes": ["A learned potential took the relaxation's first steps, and DFT finished it. No distortion of lower symmetry was looked for, except any that an order of spins or orbitals brings, so the crystal may be unstable against one.", "The values with spin–orbit coupling rest on a further run, with no atom moved and the spins started along c. All the others leave it out. In our tests on four compounds of Pb, formation energies lay 0.12 eV per atom below measured enthalpies on average without the coupling, and 0.03 below with it.", "The hull is built from a list of measured and predicted phases of these elements, in the same method. Most of those were relaxed by a learned potential and then loosely by DFT, which in a few left the potential's cell as it was.", "In our tests the cohesive energies of 22 transition metals missed by 0.4 eV per atom on average, and a compound carries its elements' errors in proportion.", "Without spin–orbit coupling, which lowers free atoms of Tl, Pb, Bi and Po, the cohesive energy is too high.", "The states at the Fermi level are averaged over about 0.1 eV.", "The formation energy is relative to ω-Ti (lower in r²SCAN than its usual form), hcp Zn and rhombohedral Bi.", "Our list of phases has no other structure of this formula, so none was compared."], "caution": "Some of these results are doubtful; see the notes after them.", "values": {"formation_energy_eV_per_atom": -0.208, "energy_above_hull_meV_per_atom": 19, "cohesive_energy_eV_per_atom": 3.02, "band_gap_eV": 0.0, "states_at_fermi_level_per_eV_per_atom": 0.54, "unenhanced_sommerfeld_coefficient_mJ_per_K2_per_mol_of_atoms": 1.28, "density_g_per_cm3": 8.73, "volume_Å3_per_atom": 20.43, "magnetic_order": "ferromagnetic", "kind_of_order_is_decided_in_this_method": false, "net_moment_μB_per_formula_unit": 0.29, "formation_energy_with_spin_orbit_eV_per_atom": -0.171, "band_gap_with_spin_orbit_eV": 0.0, "dimensions_of_bonding": 3, "is_polar": false, "nearest_neighbours_Å": {"Ti–Zn": 2.77, "Zn–Bi": 2.95}, "neighbours": {"Ti": "4 Zn at 2.77 Å, 4 Ti at 2.99 Å and 4 Bi at 3.00 Å [cuboctahedron]", "Zn": "4 Ti at 2.77 Å and 5 Bi (1 at 2.95 and 4 at 3.01 Å)", "Bi": "5 Zn (1 at 2.95 and 4 at 3.01 Å) and 4 Ti at 3.00 Å"}, "shortest_distances_of_other_pairs_Å": {"Zn–Zn": 3.57, "Bi–Bi": 3.96}, "lowest_mixture_of_other_formulas": [{"formula": "TiBi2", "space_group": "I4/mcm", "share_of_atoms": 0.5, "formation_energy_eV_per_atom": -0.164, "structure_is_by_analogy": true}, {"formula": "TiZn2", "space_group": "P6_3/mmc", "share_of_atoms": 0.5, "formation_energy_eV_per_atom": -0.29, "structure_is_from": "the Materials Project"}], "energy_above_that_mixture_meV_per_atom": 19}, "structure": {"cell": {"a": 4.224, "c": 13.741}, "sites": [["Ti", "4c", 0, 0.5, 0], ["Zn", "4e", 0, 0, 0.1301], ["Bi", "4e", 0, 0, 0.3448]], "relaxed_in": "r²SCAN", "before_relaxation": {"source": "a calculated one from the Alexandria database", "space_group": "I4/mmm", "cell": {"a": 4.24, "c": 13.956}, "sites": [["Ti", "4c", 0, 0.5, 0], ["Zn", "4e", 0, 0, 0.129], ["Bi", "4e", 0, 0, 0.3438]]}}, "notes_on_the_results": {"notes": ["The magnetic order is undecided, since the lowest states are too close to rank with confidence. DFT often gives a metal weak moments that the real one lacks, so this one's may not be real.", "Its states at the Fermi level have no value with spin–orbit coupling, since the ground state and the further runs with it and without it don't all have the same net moment, which may or may not be the coupling's doing."]}, "run_times": {"relaxation_and_ground_state": ["The learned potential PET-MAD, first guess at the structure, which DFT may not use (6 atoms): 15 s on 4 vCPUs (AMD EPYC).", "r²SCAN single point, 14 runs: from 6 s (6 atoms, 288 k-points, light settings) to 24 s (12 atoms, 144 k-points, spin-polarised, light settings) on 4 vCPUs (AMD EPYC), summing to 3.1 min.", "r²SCAN single point, 3 runs (12 atoms, spin-polarised): from 10 s to 12 s (both of those: 392 k-points) on 16 vCPUs (AMD EPYC), summing to 33 s.", "r²SCAN relaxation (6 atoms, 288 k-points, 6 steps): 17 s on 4 vCPUs (AMD EPYC).", "r²SCAN relaxation, 3 runs (5 steps): from 10 s (6 atoms, 800 k-points) to 13 s (12 atoms, 392 k-points) on 16 vCPUs (AMD EPYC), summing to 33 s.", "r²SCAN single point (6 atoms, 288 k-points, spin-polarised, light settings): 60 s on 4 vCPUs (AMD EPYC).", "r²SCAN single point with band energies (6 atoms, 784 k-points, bands at 172 k-points, spin-polarised): 9 s on 16 vCPUs (AMD EPYC).", "r²SCAN single point with density of states, 2 runs (6 atoms, 147 k-points, 1,176-point k-mesh for the density of states, spin-polarised): 21 to 23 s each on 4 vCPUs (AMD EPYC).", "r²SCAN+SOC single point with density of states (6 atoms, 147 k-points, 1,176-point k-mesh for the density of states): 22 s on 16 vCPUs (AMD EPYC).", "Together these used 47 vCPU-minutes."]}}